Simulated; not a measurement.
{"formula": "ZrZn4", "space_group": "Fm-3m", "property": "optical response and colour of a metal", "method": {"name": "r²SCAN", "program": "dft", "known_error": "In our tests on 21 metals, its reflectance near 633 nm missed the measured one by 4 percentage points in the median, but by 19 to 28 in copper, TiN and AuAl₂, and in an earlier test by 38 in VN."}, "notes": ["The spectrum is that of independent particles, without local fields or spin–orbit coupling. The free electrons' damping isn't calculated, but taken as 0.1 eV. The transitions between bands are smeared by 0.1 eV, and their lifetimes, which would smooth peaks and dips, are left out.", "A reflectance is a flat surface's at normal incidence, and the colour is that of its mirror reflection in daylight. They and ε are means over polarisations. The film is free-standing and has that mean ε, and the sunlight is AM1.5G. The sphere is far smaller than the wavelength, and a value for a range is a mean over photon energy.", "The lowest plasmon is taken as the first energy at which ε₁ rises through zero with an ε₂ under 2, or under 5 if that zero is sharp. The strongest peak of energy loss can lie far higher. Over 8 eV ε₁ often grazes zero, so the plasmon can be many eV wide, and another zero could have counted. Its energy hasn't been tested against measurement."], "caution": "The crystal's structure or ground state is in some doubt; see the notes after the results.", "values": {"unscreened_plasma_energy_of_free_electrons_eV": 2.37, "lowest_plasmon_eV": 14.77, "interband_onset_eV": null, "reflectance_percent": {"450 nm": 50, "550 nm": 53, "633 nm": 54, "650 nm": 54}, "permittivity_at_633_nm": {"ε1": 2.6, "ε2": 23}, "interband_ε2": {"0.5 eV": 76, "0.75 eV": 54, "1 eV": 40, "1.25 eV": 27, "1.5 eV": 23, "2 eV": 22, "3 eV": 17, "5 eV": 9.8}, "colour_CIELAB": {"L*": 78, "a*": 0, "b*": 4, "C*": 4}, "sunlight_absorbed_by_an_opaque_piece_percent": 44, "daylight_through_a_10_nm_film_percent": 22, "absorption_of_a_small_sphere_in_water_um2_per_um3": {"400 to 700 nm": 13, "700 to 1350 nm": 5.0}, "mean_interband_ε2_from_800_to_2500_nm": 41}, "structure": {"cell": {"a": 12.309}, "sites": [["Zr", "24e", 0.2206, 0, 0], ["Zn", "4a", 0, 0, 0], ["Zn", "4b", 0.5, 0.5, 0.5], ["Zn", "24d", 0, 0.25, 0.25], ["Zn", "32f", 0.158, 0.158, 0.158], ["Zn", "32f", 0.3721, 0.3721, 0.3721]], "relaxed_in": "r²SCAN", "starting_structure": "a guess, made by putting other elements into another crystal's structure, and relaxing or resizing it with learned potentials"}, "ground_state": {"method": "r²SCAN", "program": "dft", "energy_above_hull_meV_per_atom": 0, "magnetic_order": "none"}, "notes_on_the_results": {"notes": ["The mean ε₁ first rises through zero at 1.32 eV, but with an ε₂ of 24 that is too damped to count as a plasmon. The lowest zero that is sharp, or has little loss, is the plasmon at 14.77 eV.", "The mean ε₂ of the transitions between bands is already over 1 at 0.3 eV, the lowest energy that is looked at, so no onset is given. A clear window, in which it stays under 1 just above the plasmon, is looked for only where the plasmon lies under 5 eV.", "The absorption of a small sphere of it in water has no strong, clear peak between 0.5 and 5 eV, but rises to 53 μm² per μm³ by 5 eV. The sphere's plasmon needs ε₁ near −3.5 and a small ε₂.", "The remaining notes are on the crystal's structure and ground state.", "Learned potentials relaxed some other structures of this formula and put them higher, and DFT didn't calculate them, so one may still be lower."]}, "run_times": {"this_property": ["r²SCAN single point with independent-particle optics (30 atoms, 5×5×5 k-mesh, 351 bands, k·p interpolation between the k-points): 2.6 min on 4 vCPUs (Intel Xeon)."]}}